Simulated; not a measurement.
{"fragment": "CC(O)CHCO", "formula": "C4HO2", "face": "Ru(10-11)", "about": "Part of a network of reactions for the thermal atomic layer deposition of Ru on itself. The slab was cut from the crystal at rev-vdW-DF2's lattice (a = 2.711, c = 4.276 Å), and is 6.5 Å thick, with its lowest 50% of atoms held. In rev-vdW-DF2 its surface energy is 10% above that of the lowest face that was tried, (0001). In rev-vdW-DF2's tests of this slab with Cl, CO and an adatom, a finer k-mesh than the energies' moved an energy of adsorption by up to 0.02 eV (1.0%), a wider cell (where the site was the same) by 0.008 eV (0.4%), and more held layers by 0.09 eV (4.8%), where the percentages are of those energies' mean size.", "method": "Plane-wave PAW DFT. rev-vdW-DF2 made the structures and vibrations, from starts that learned potentials proposed, and r²SCAN+rVV10, optB88-vdW and RPBE are single points on those structures. optB88-vdW is close kin to rev-vdW-DF2, so their agreement shows little, and RPBE has no dispersion, so it binds large fragments too weakly. A star marks what is adsorbed. Each fragment is alone in its cell on a clean face, where a film that grows is crowded and rough. Energies are electronic, with no zero-point energy unless they say so. The slab is Ru56, with its lowest 28 atoms held, in a cell of 0.93 nm² by 22.5 Å, with a dipole correction. Its k-mesh is 2×2 shifted for structures and 3×3 for energies, which are extrapolated from a Gaussian smearing of 0.2 eV. Each energy had a search for lower electronic states. rev-vdW-DF2's also tested for a magnet, and the other methods have spin only where it found one. Free molecules and solids were relaxed in rev-vdW-DF2 too, in cells and meshes of their own, and each method has one cutoff for them and the slab. Atoms count as bonded within 1.22 times the sum of their covalent radii plus 0.1 Å, and hollows of different stacking aren't told apart. Wavenumbers are with the slab held still, so by the reduced mass the stretch of a bond to one of its atoms is too low, by up to about half where that atom is much the lighter.", "search": "The learned potential PET-MAD relaxed 112 starts, which were made by docking it at random sites. It then tried 96 changes to the lowest. Another learned potential relaxed 144 more starts. DFT relaxed 5 of the proposed structures.", "known_errors": ["Against 9 binding energies of H, O and small molecules on Ru, Rh and Ir, derived from measurements, the mean absolute error was 0.33 eV (29% of the mean size) in rev-vdW-DF2, 0.49 (43%) in r²SCAN+rVV10, 0.33 (29%) in optB88-vdW and 0.29 (25%) in RPBE. In rev-vdW-DF2, all of them were too strong. RPBE's error is mostly that of NH₃ and two alkanes, which it binds too weakly or not at all. In rev-vdW-DF2, 7 differences between them of over 0.2 eV (0.61 on average) were 25% off, and 100% had the right sign. So rev-vdW-DF2 missed our pass mark (0.2 eV and 25%, with differences under 50% off and 85% right in sign). Trends between faces are barely tested. No measured case had a halogen, a precursor or a large ligand, or was on Mo or a compound.", "A random 75 early fragments were searched again, about three times as hard and from another seed. In rev-vdW-DF2 that found a state over 0.1 eV lower (3% of a mean formation energy) in 6 of them, by at most 0.8 eV. The larger ones among them had had about 50 to 65 starts on PET-MAD, where later ones have 112."], "first_starts_that_became_something_else_on_PET-MAD": {"OCCHCCO*": 2, "cyclo[C(CHCO)CO]*": 2, "CC(O)CCO* + H*": 1}, "formation_energy_eV": {"reaction": "4 CH4(g) + 2 H2O(g) → CC(O)CHCO* + 9.5 H2(g)", "rev-vdW-DF2": 3.97, "r²SCAN+rVV10": 4.37, "optB88-vdW": 4.09, "RPBE": 6.17, "range": "2.20 eV, 47% of their mean size (0.40 eV without RPBE)", "signs": "agree"}, "in_rev-vdW-DF2": {"bonded": "C to 4 Ru; C to 2 Ru (×2); O to 2 Ru (×2); C to 1 Ru", "bonds_to_the_slab_Å": {"C1–Ru(s)": [2.0, 2.09, 2.19, 2.38], "C2–Ru(s)": [2.23, 2.54], "O3–Ru(s)": [2.26, 2.27], "C4–Ru(s)": [2.24], "C6–Ru(s)": [2.09, 2.23], "O7–Ru(s)": [2.11, 2.19]}, "own_bonds_Å": {"C1–C2": 1.45, "C2–O3": 1.35, "C2–C4": 1.43, "C4–H5": 1.09, "C4–C6": 1.44, "C6–O7": 1.34}, "bader_charge_e": -1.65, "bader_charges_e": {"C1": -0.53, "C2": 0.54, "O3": -1.01, "C4": -0.09, "H5": 0.09, "C6": 0.37, "O7": -1.03}, "work_function_eV": {"clean": 5.2, "with_it": 5.05}, "d_band_centre_of_the_bonded_atoms_when_clean_eV": -1.38, "largest_move_of_a_slab_atom_Å": 0.18, "wavenumbers_cm-1": "165 241 247 280 318 330 368 447 476 505 581 592 639 807 952 1053 1080 1215 1274 1333 3083", "poses_and_their_eV_above_it_on_the_structures_mesh": [["C to 4 Ru; C to 2 Ru (×2); O to 2 Ru (×2); C to 1 Ru", 0.0], ["C to 4 Ru; C to 2 Ru (×2); O to 1 Ru; C to 1 Ru; O to 2 Ru", 0.14], ["C to 4 Ru; C to 1 Ru; C to 2 Ru; O to 2 Ru", 0.18], ["C to 4 Ru; C to 1 Ru; C to 2 Ru; O to 2 Ru", 0.28], ["C to 4 Ru; C to 1 Ru; O to 1 Ru", 0.54]], "structure_Å": "C1 0.00 0.00 0.89; C2 1.16 0.39 1.66; O3 2.20 -0.47 1.72; C4 1.21 1.78 2.01; H5 1.98 2.23 2.64; C6 0.16 2.52 1.38; O7 0.13 3.86 1.49; Ru(s) 1.39 -1.27 -0.24; Ru(s) 1.42 1.58 -0.21; Ru(s) -1.30 -1.26 0.05; Ru(s) -1.22 1.53 0.17; Ru(s) 3.62 0.13 0.07; Ru(s) 1.36 4.26 -0.27; Ru(s) -1.38 4.24 0.06"}, "run_times": ["a search for a fragment's poses with the learned potential PET-MAD (63 atoms): 437 s on 16 vCPUs (AMD EPYC).", "relaxations with a learned potential, and not DFT (63 atoms): 25 s on one shared H100.", "rev-vdW-DF2 relaxation of a slab, 6 runs (56 to 63 atoms): 27 to 105 s each on 16 vCPUs (AMD EPYC, Intel Xeon).", "rev-vdW-DF2 single point on a slab, with a search for lower electronic states, 3 runs (56 to 63 atoms): 19 to 330 s each on 16 vCPUs (AMD EPYC, Intel Xeon).", "r²SCAN+rVV10 single point on a slab, with a search for lower electronic states, 2 runs (56 to 63 atoms): 134 to 574 s each on 16 vCPUs (AMD EPYC, Intel Xeon).", "optB88-vdW single point on a slab, with a search for lower electronic states, 2 runs (56 to 63 atoms): 35 to 45 s each on 16 vCPUs (AMD EPYC).", "RPBE single point on a slab, with a search for lower electronic states, 2 runs (56 to 63 atoms): 65 to 74 s each on 16 vCPUs (Intel Xeon).", "rev-vdW-DF2 force constants of an adsorbate by finite differences in the DFT code, 2 runs (63 atoms): 181 to 328 s each on 16 vCPUs (AMD EPYC)."]}